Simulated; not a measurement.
{"series": "Loss of SH from Zr(SH)Z3 as a radical, in the gas", "what_changes": "the ligand Z, which stays", "about": "These values are gathered from the members' own records, and the series may have further members that aren't given here. A pair of members is compared in the methods that have both. The methods disagree on it if two put it in opposite orders, each by more than any stated margin, and it's otherwise too close to tell if one is within that margin. Signs are counted likewise. A percentage is null where the mean size is within the margin. Agreement between methods doesn't show that they're right.", "quantities": [{"quantity": "the reaction's enthalpy at 298 K, in kJ/mol", "methods_and_checks": ["Single points, in Gaussian bases, on PBE0-D3(BJ) structures, with shared vibrational and spin–orbit terms. CCSD(T) is in a triple-zeta basis, with MP2's correction to quadruple zeta. A member may never have been made. The check that follows covers only the members that are marked as within it. On 30 measured transition metals' bond enthalpies (nearly all to F, Cl or methyl, and none of them to Zr or Hf), ωB97M-V is off by a mean of 18 kJ/mol (4.8%), and passes the marks that were set beforehand."], "members": [{"member": "ZrCl3(SH) (Z = Cl)", "ωB97M-V": 356.2, "PBE0-D3(BJ)": 359.4, "r²SCAN-D4": 361.6, "ωB97M(2)": 359.8, "CCSD(T)": 357.3}, {"member": "Zr(NMe2)3(SH) (Z = NMe2, dimethylamido)", "ωB97M-V": 405.7, "PBE0-D3(BJ)": 396.7, "r²SCAN-D4": 394.5, "ωB97M(2)": 405.7, "CCSD(T)": 400.2}, {"member": "Zr(OMe)3(SH) (Z = OMe, methoxo)", "ωB97M-V": 381.0, "PBE0-D3(BJ)": 375.7, "r²SCAN-D4": 373.8, "ωB97M(2)": 379.9, "CCSD(T)": 376.9}, {"member": "Zr(SH)4 (Z = SH, sulfanyl)", "ωB97M-V": 368.3, "PBE0-D3(BJ)": 370.6, "r²SCAN-D4": 370.5, "ωB97M(2)": 372.9, "CCSD(T)": 369.4}], "agreement": {"margin": 4.0, "all methods": {"on_each_member's_sign": {"agree": 4, "disagree": 0}, "on_each_pair's_order": {"agree": 5, "disagree": 0, "too_close_to_tell": 1}}, "PBE0-D3(BJ) against ωB97M-V": {"on_each_member's_sign": {"agree": 4, "disagree": 0}, "on_each_pair's_order": {"agree": 6, "disagree": 0}, "mean_difference": -2.2, "mean_absolute_difference_as_percent_of_the_mean_size": 1.3, "mean_absolute_difference_in_changes_between_members_as_percent_of_their_mean_size": 27.4}, "r²SCAN-D4 against ωB97M-V": {"on_each_member's_sign": {"agree": 4, "disagree": 0}, "on_each_pair's_order": {"agree": 5, "disagree": 0, "too_close_to_tell": 1}, "mean_difference": -2.7, "mean_absolute_difference_as_percent_of_the_mean_size": 1.7, "mean_absolute_difference_in_changes_between_members_as_percent_of_their_mean_size": 36.7}, "ωB97M(2) against ωB97M-V": {"on_each_member's_sign": {"agree": 4, "disagree": 0}, "on_each_pair's_order": {"agree": 6, "disagree": 0}, "mean_difference": 1.77, "mean_absolute_difference_as_percent_of_the_mean_size": 0.6, "mean_absolute_difference_in_changes_between_members_as_percent_of_their_mean_size": 12.8}, "CCSD(T) against ωB97M-V": {"on_each_member's_sign": {"agree": 4, "disagree": 0}, "on_each_pair's_order": {"agree": 6, "disagree": 0}, "mean_difference": -1.85, "mean_absolute_difference_as_percent_of_the_mean_size": 0.8, "mean_absolute_difference_in_changes_between_members_as_percent_of_their_mean_size": 15.5}}}, {"quantity": "the length of the bond that breaks, in Å", "methods_and_checks": ["Relaxed in PBE0-D3(BJ), in the DFT code. On 33 measured gas-phase bond lengths, PBE0-D3(BJ) is off by a mean of 0.009 Å (0.5%), and passes the marks that were set beforehand."], "members": [{"member": "ZrCl3(SH) (Z = Cl)", "PBE0-D3(BJ)": 2.412}, {"member": "Zr(NMe2)3(SH) (Z = NMe2, dimethylamido)", "PBE0-D3(BJ)": 2.513}, {"member": "Zr(OMe)3(SH) (Z = OMe, methoxo)", "PBE0-D3(BJ)": 2.494}, {"member": "Zr(SH)4 (Z = SH, sulfanyl)", "PBE0-D3(BJ)": 2.423}]}]}